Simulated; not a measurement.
{"formula": "Sc3Pd4Cd", "space_group": "R-3m", "property": "orbital make-up of the electronic states", "method": {"name": "r²SCAN, with Löwdin's projections of the states", "program": "our DFT code", "known_error": "In our tests on 61 crystals, our DFT code and VASP agreed within 0.05 eV on a centre and 1 point on a share nine times in ten, but another choice of orbitals often changes a share by 10 to 60% of itself, and typically moves a centre by 0.1 eV, or by 0.3 for an early metal's d and 0.7 for a metal's p."}, "notes": ["Our DFT code projects the states on free atoms' orbitals, made orthogonal by Löwdin's method, and our own script averages over energy, so counts and shares are approximate.", "A shell's centre is the mean energy of the middle 80% of its filled states, over all its element's atoms, and its marks are the means around their 10% and 90% points. Its count includes its share of the bonds, so a formally empty shell has one too.", "In our tests against measurement (in arXiv:1505.05245 and arXiv:2007.11150), r²SCAN put the d states of Zn and Cd 1.6 to 3.2 eV too high.", "Energies are from the Fermi level, and states are counted down to −12 eV, or −17 for Sc 3d and Cd 4d. A shell may have gaps between its marks, so its centre is a mean and needn't be a level. Weight in a distant band can pull a mark far out, and the centre too.", "Densities of states are of both spins, and are converged to about 5%, except beside narrow peaks and in dips. Those at the Fermi level are averaged over about 0.1 eV, so beside a steep edge they take in its tail.", "The rest of the states lies in shells that aren't named, such as most elements' outer s, or in no orbital, as between the atoms. Most metals' empty p shells aren't projected on, so their neighbours' counts and shares take in part of that weight.", "The d shell of Sc is wide enough to take in part of the neighbours' states, so its weight in the filled states and at the Fermi level can be too high."], "values": {"filled_shells": {"Sc 3d": {"electrons_per_atom": 1.8, "centre_eV": -2.44, "lower_mark_eV": -4.6, "upper_mark_eV": -0.2}, "Pd 4d": {"electrons_per_atom": 9.3, "centre_eV": -3.5, "lower_mark_eV": -4.5, "upper_mark_eV": -2.4}, "Cd 4d": {"electrons_per_atom": 10.0, "centre_eV": -9.03, "lower_mark_eV": -9.1, "upper_mark_eV": -8.9}}, "states_at_the_fermi_level_per_eV_per_atom": 0.61, "mean_states_per_eV_per_atom_in_ranges_from_the_fermi_level": {"−1.5 to 0 eV": 0.43, "−0.3 to 0 eV": 0.63, "0 to 0.3 eV": 0.57, "0 to 1.5 eV": 0.74}, "shares_at_the_fermi_level_percent": {"Sc 3d": 50, "Pd 4d": 15, "the rest": 35}, "states_at_the_fermi_level_per_eV_per_atom_of_its_element": {"Sc 3d": 0.81, "Pd 4d": 0.19, "Cd 4d": 0.01}}, "structure": {"cell": {"a": 4.635, "c": 22.627}, "sites": [["Sc", "3a", 0, 0, 0], ["Sc", "6c", 0, 0, 0.2454], ["Pd", "6c", 0, 0, 0.1196], ["Pd", "6c", 0, 0, 0.3711], ["Cd", "3b", 0, 0, 0.5]], "relaxed_in": "r²SCAN", "starting_structure": "a calculated one from the Alexandria database"}, "ground_state": {"method": "r²SCAN", "program": "our DFT code", "energy_above_hull_meV_per_atom": 0, "magnetic_order": "none"}, "notes_on_the_results": {"notes": ["Within 1.5 eV of the Fermi level the density of states, per eV and atom and averaged over about 0.1 eV, is highest (1.00) at +1.25 eV. Within 1.5 eV of the Fermi level it is lowest (0.26) at −1.30 eV."]}, "run_times": {"this_property": ["Our DFT code, r²SCAN single point with density of states (8 atoms, 9×9×9 k-mesh, 17×17×17 k-mesh for the density of states): 42 s on 16 vCPUs (Intel Xeon)."]}}